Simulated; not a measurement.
{"formula": "EuSiF6", "space_group": "R-3m", "property": "orbital make-up of the electronic states", "method": {"name": "r²SCAN, with Löwdin's projections of the states", "program": "our DFT code", "known_error": "In our tests on 61 crystals, our DFT code and VASP agreed within 0.05 eV on a centre and 1 point on a share nine times in ten, but another choice of orbitals often changes a share by 10 to 60% of itself, and typically moves a centre by 0.1 eV, or by 0.3 for an early metal's d and 0.7 for a metal's p."}, "notes": ["Our DFT code projects the states on free atoms' orbitals, made orthogonal by Löwdin's method, and our own script averages over energy, so counts and shares are approximate.", "A shell's centre is the mean energy of the middle 80% of its filled states, over all its element's atoms, and its marks are the means around their 10% and 90% points. Its count includes its share of the bonds, so a formally empty shell has one too.", "Energies are from the valence-band top, and states are counted down to −12 eV. A shell may have gaps between its marks, so its centre is a mean and needn't be a level. Weight in a distant band can pull a mark far out, and the centre too.", "The shares of the highest filled and the lowest empty state are means over any states that are degenerate with them. Those within 0.3 eV can differ, since a flatter band nearby can outweigh that state.", "The d shell of Eu is wide enough to take in part of the neighbours' states, so its weight in the filled states can be too high.", "These states are calculated without spin–orbit coupling, which would split Eu 4f.", "The remaining notes are on the crystal's structure and ground state.", "r²SCAN can make the volume of a compound of divalent Eu 5% too small.", "Going by its formulas, the lowest mixture of competing phases holds more trivalent Eu than the crystal does. r²SCAN binds that ion too weakly, and so puts the crystal too low against that mixture, by up to about 30 meV per atom.", "r²SCAN puts europium's filled 4f states too high, so the real gap may be much wider than r²SCAN's.", "r²SCAN can choose the wrong magnetic order, or give one to a crystal that really has none."], "caution": "Some of these results are doubtful; see the notes after them.", "structure": {"cell": {"a": 6.981, "c": 6.664}, "sites": [["Eu", "3a", 0, 0, 0], ["Si", "3b", 0, 0, 0.5], ["F", "18h", 0.1128, 0.8872, 0.6504]], "relaxed_in": "r²SCAN", "starting_structure": "a calculated one, made by putting other elements into a structure from the Materials Project or the Crystallography Open Database and relaxing it with the learned potential PET-OMat"}, "values": {"filled_shells": {"Eu 5d": {"electrons_per_atom": 0.5, "centre_eV": -8.95, "lower_mark_eV": -10.8, "upper_mark_eV": -7.4}, "Eu 4f": {"electrons_per_atom": 7.0, "centre_eV": -0.06, "lower_mark_eV": -0.1, "upper_mark_eV": 0.0}, "Si 3p": {"electrons_per_atom": 0.6, "centre_eV": -10.62, "lower_mark_eV": -10.9, "upper_mark_eV": -9.8}, "F 2p": {"electrons_per_atom": 5.3, "centre_eV": -8.32, "lower_mark_eV": -10.5, "upper_mark_eV": -6.8}}, "shares_within_0.3_eV_of_the_valence_band_top_percent": {"Eu 4f": 99}, "shares_within_0.3_eV_of_the_conduction_band_bottom_percent": {"F 2p": 2, "Eu 5d": 1, "the rest": 97}, "shares_of_the_highest_filled_state_percent": {"Eu 4f": 99, "F 2p": 1}, "shares_of_the_lowest_empty_state_percent": {"F 2p": 1, "the rest": 98}, "other_spins_edge_below_the_valence_band_top_eV": 6.14, "other_spins_edge_above_the_conduction_band_bottom_eV": 0.38, "top_and_bottom_have_opposite_spins": false}, "ground_state": {"method": "r²SCAN", "program": "our DFT code", "energy_above_hull_meV_per_atom": 0, "magnetic_order": "ferromagnetic", "kind_of_order_is_decided_in_this_method": false}, "notes_on_the_results": {"notes": ["What a shell has below the lowest energy that is counted, as in the 2s bands of N, O and F, is left out, so its count can be short. That limit may run through a band here, so the marks and centres of Si 3p and F 2p may depend on it.", "The rest of the states lies in shells that aren't named, such as most elements' outer s, or in no orbital, as between the atoms. At the conduction-band bottom it is so large that the named shells are a poor description. Most metals' empty p shells aren't projected on, so their neighbours' counts and shares take in part of that weight.", "The remaining notes are on the crystal's structure and ground state.", "The magnetic order is undecided, since the lowest states are too close to rank with confidence.", "The gap depends on the order: in r²SCAN and on the same k-points, another state, with opposed spins and no net moment, has a gap that is 0.18 eV wider."]}, "run_times": {"this_property": ["Our DFT code, r²SCAN single point with density of states (8 atoms, 6×6×6 k-mesh, 13×13×13 k-mesh for the density of states, spin-polarised): 17 s on 16 vCPUs (Intel Xeon)."]}}